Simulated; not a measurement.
{"formula": "Cu6TaNbS8", "space_group": "P-4m2", "property": "infrared spectrum", "method": {"name": "r²SCAN, from the harmonic vibrations at Γ and the Born charges", "program": "dft", "known_error": "In our tests of r²SCAN on 200 measured infrared and Raman lines of 41 crystals, half of the frequencies were within 1.6% and nine in ten within 7%, soft ones worst, but no intensity was compared with a measurement."}, "notes": ["By symmetry, the optical modes are 5A1 + 3B1, seen in Raman spectra alone; 9B2 + 12E, seen in both Raman and infrared spectra; and 4A2, seen in neither.", "Only a few kinds of bond are examined in naming a mode's motion, so it may also stretch others.", "The lines are at their harmonic, transverse frequencies. Stability away from Γ wasn't calculated. Intensities are areas, averaged over directions and for a mole of the formula as it's written. A relative one has the largest as 100, and is null where symmetry forbids the line. Brackets give the direction of the field that is absorbed. Only the main shares of the kinetic energy are given.", "The values leave out spin–orbit coupling.", "The remaining notes are on the crystal's structure and ground state.", "r²SCAN puts Cu's and Ag's filled d levels too high, so such a compound's gap is typically 0.6 to 1.1 eV too narrow, and can close."], "structure": {"cell": {"a": 7.763, "c": 5.489}, "sites": [["Cu", "1a", 0, 0, 0], ["Cu", "1b", 0.5, 0.5, 0], ["Cu", "4i", 0.2495, 0.2495, 0.5], ["Ta", "1c", 0.5, 0.5, 0.5], ["Nb", "1d", 0, 0, 0.5], ["S", "4j", 0.243, 0, 0.2569], ["S", "4k", 0.2574, 0.5, 0.2575]], "relaxed_in": "r²SCAN", "starting_structure": "a calculated one from the Materials Project"}, "values": {"infrared_active_lines": 21, "strongest_line_cm-1": 415, "its_intensity_km_per_mol": 346, "total_intensity_km_per_mol": 955, "highest_polar_longitudinal_frequency_cm-1": 440, "lines": [{"frequency_cm-1": 44, "symmetry": "A2", "relative_intensity": null, "raman_active": false, "kinetic_energy": "Cu 75%, S 25%"}, {"frequency_cm-1": 67, "symmetry": "B2 (∥ c)", "relative_intensity": 0, "raman_active": true, "kinetic_energy": "Cu 42%, Ta 23%, S 21%"}, {"frequency_cm-1": 79, "symmetry": "E (⊥ c)", "relative_intensity": 0, "raman_active": true, "kinetic_energy": "Cu 85%"}, {"frequency_cm-1": 86, "symmetry": "A2", "relative_intensity": null, "raman_active": false, "kinetic_energy": "Cu 91%"}, {"frequency_cm-1": 86, "symmetry": "E (⊥ c)", "relative_intensity": 0, "raman_active": true, "kinetic_energy": "Cu 90%"}, {"frequency_cm-1": 94, "symmetry": "E (⊥ c)", "relative_intensity": 0, "raman_active": true, "kinetic_energy": "Cu 77%"}, {"frequency_cm-1": 118, "symmetry": "B2 (∥ c)", "relative_intensity": 0, "raman_active": true, "kinetic_energy": "Cu 77%, Ta 20%"}, {"frequency_cm-1": 119, "symmetry": "E (⊥ c)", "relative_intensity": 0, "raman_active": true, "kinetic_energy": "Cu 68%, Ta 26%"}, {"frequency_cm-1": 126, "symmetry": "B2 (∥ c)", "relative_intensity": 0, "raman_active": true, "kinetic_energy": "Cu 83%"}, {"frequency_cm-1": 146, "symmetry": "E (⊥ c)", "relative_intensity": 0, "raman_active": true, "kinetic_energy": "Cu 32%, Nb 28%, Ta 23%"}, {"frequency_cm-1": 156, "symmetry": "B1", "relative_intensity": null, "raman_active": true, "kinetic_energy": "Cu 78%, S 22%"}, {"frequency_cm-1": 176, "symmetry": "A1", "relative_intensity": null, "raman_active": true, "kinetic_energy": "Cu 92%"}, {"frequency_cm-1": 182, "symmetry": "B2 (∥ c)", "relative_intensity": 0, "raman_active": true, "kinetic_energy": "Cu 70%, Ta 18%"}, {"frequency_cm-1": 192, "symmetry": "E (⊥ c)", "relative_intensity": 0, "raman_active": true, "kinetic_energy": "Cu 59%, Nb 20%, S 18%"}, {"frequency_cm-1": 199, "symmetry": "B2 (∥ c)", "relative_intensity": 0, "raman_active": true, "kinetic_energy": "Cu 59%, Nb 23%, S 18%"}, {"frequency_cm-1": 211, "symmetry": "A2", "relative_intensity": null, "raman_active": false, "kinetic_energy": "S 75%, Cu 25%"}, {"frequency_cm-1": 226, "symmetry": "E (⊥ c)", "relative_intensity": 0, "raman_active": true, "kinetic_energy": "S 91%"}, {"frequency_cm-1": 226, "symmetry": "A2", "relative_intensity": null, "raman_active": false, "kinetic_energy": "S 90%"}, {"frequency_cm-1": 230, "symmetry": "E (⊥ c)", "relative_intensity": 0, "raman_active": true, "kinetic_energy": "S 85%"}, {"frequency_cm-1": 241, "symmetry": "E (⊥ c)", "relative_intensity": 7, "raman_active": true, "kinetic_energy": "S 81%, Cu 17%"}, {"frequency_cm-1": 241, "symmetry": "B2 (∥ c)", "relative_intensity": 3, "raman_active": true, "kinetic_energy": "S 81%, Cu 16%"}, {"frequency_cm-1": 245, "symmetry": "B1", "relative_intensity": null, "raman_active": true, "kinetic_energy": "S 78%, Cu 22%"}, {"frequency_cm-1": 251, "symmetry": "A1", "relative_intensity": null, "raman_active": true, "kinetic_energy": "S 93%"}, {"frequency_cm-1": 253, "symmetry": "B2 (∥ c)", "relative_intensity": 0, "raman_active": true, "kinetic_energy": "S 89%"}, {"frequency_cm-1": 262, "symmetry": "E (⊥ c)", "relative_intensity": 0, "raman_active": true, "kinetic_energy": "S 95%"}, {"frequency_cm-1": 269, "symmetry": "B1", "relative_intensity": null, "raman_active": true, "kinetic_energy": "S 100%"}, {"frequency_cm-1": 269, "symmetry": "A1", "relative_intensity": null, "raman_active": true, "kinetic_energy": "S 100%"}, {"frequency_cm-1": 410, "symmetry": "A1", "relative_intensity": null, "raman_active": true, "kinetic_energy": "S 99%", "motion": "stretches Nb–S"}, {"frequency_cm-1": 414, "symmetry": "B2 (∥ c)", "relative_intensity": 45, "raman_active": true, "kinetic_energy": "S 81%, Ta 17%", "motion": "stretches Ta–S"}, {"frequency_cm-1": 415, "symmetry": "E (⊥ c)", "relative_intensity": 100, "raman_active": true, "kinetic_energy": "S 81%, Ta 17%", "motion": "stretches Ta–S"}, {"frequency_cm-1": 420, "symmetry": "A1", "relative_intensity": null, "raman_active": true, "kinetic_energy": "S 100%", "motion": "stretches Ta–S"}, {"frequency_cm-1": 434, "symmetry": "B2 (∥ c)", "relative_intensity": 44, "raman_active": true, "kinetic_energy": "S 66%, Nb 32%", "motion": "stretches Nb–S"}, {"frequency_cm-1": 435, "symmetry": "E (⊥ c)", "relative_intensity": 76, "raman_active": true, "kinetic_energy": "S 66%, Nb 32%", "motion": "stretches Nb–S"}]}, "ground_state": {"method": "r²SCAN", "program": "dft", "energy_above_hull_meV_per_atom": 0, "magnetic_order": "none"}, "notes_on_the_results": {"notes": ["The Born charges, as means over directions and each element's atoms, are 0.26 for Cu, 2.24 for Ta, 2.17 for Nb and −0.75 for S. A line's dipole needn't follow from the mean Born charges, since their principal values run from −1.64 to −0.28 for S."]}, "run_times": {"this_property": ["r²SCAN DFPT Γ-point phonons, permittivity and Born charges with their ground state (16 atoms, 48 k-points, further k-points of its own for the field's response): 59 s on 16 vCPUs (AMD EPYC)."]}}